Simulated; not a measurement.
{"formula": "Ba3ZnO", "space_group": "Pm-3m", "property": "Bader charges", "method": {"name": "r²SCAN+rVV10, with Bader's analysis of the density", "program": "our DFT code", "known_error": "In our tests on over 100 crystals, our DFT code's and VASP's mean charges of an element differed by 0.01 e in the median, and by about 0.3 e at most, in perchlorates, where our DFT code's match a calculation with all the electrons."}, "notes": ["A Bader charge is not an oxidation state: in a salt it's usually smaller, and in an alloy it also counts how the atoms share the space.", "Our own script averages the atoms' charges, and gives any maximum of the density on a bond between two like atoms of a non-metal or metalloid to those atoms.", "Electrons between the atoms, as in an electride, count as an atom's unless the density has a maximum there.", "The remaining notes are on the crystal's structure and ground state.", "r²SCAN+rVV10 can give a metal moments that are too large, or that the real one lacks, and can choose the wrong order."], "caution": "The crystal's structure or ground state is in some doubt; see the notes after the results.", "structure": {"cell": {"a": 5.427}, "sites": [["Ba", "3c", 0, 0.5, 0.5], ["Zn", "1a", 0, 0, 0], ["O", "1b", 0.5, 0.5, 0.5]], "relaxed_in": "r²SCAN+rVV10", "starting_structure": "a calculated one from the Alexandria database"}, "values": {"mean_charges_e": {"Ba": 1.07, "Zn": -1.71, "O": -1.49}, "mean_basin_volumes_Å3": {"Ba": 31.4, "Zn": 49.5, "O": 16.1}}, "ground_state": {"method": "r²SCAN+rVV10", "program": "our DFT code", "energy_above_hull_meV_per_atom": 52, "magnetic_order": "antiferromagnetic"}, "notes_on_the_results": {"notes": ["The remaining notes are on the crystal's structure and ground state.", "In its magnetic order, a distortion strains the crystal by up to 1.1%, which is averaged out in the structure that is given."]}, "run_times": {"this_property": ["Our DFT code, r²SCAN+rVV10 single point with Bader charges, 2 runs (10 atoms, 294 k-points, spin-polarised): 28 to 37 s each on 16 vCPUs (AMD EPYC)."]}}